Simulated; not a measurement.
{"formula": "CoTiF6", "space_group": "R-3", "property": "core-level binding energy in X-ray photoemission", "of": {"line": "F 1s"}, "method": {"name": "r²SCAN+U (U = 2.3 eV on Co and 1.4 eV on Ti) without the valence electrons' spin–orbit coupling, with a core electron taken out of one atom in a supercell of 64 atoms, and the valence electrons relaxed (ΔSCF)", "program": "dft", "known_error": "We have set no line with a U against a measurement. Without one, r²SCAN's own energies in crystals with a gap were usually too high, by up to 1.3 eV for a 1s line and 3.8 for others."}, "notes": ["The spins were started in the crystal's antiferromagnetic order.", "Counted from the valence band's top, an energy tells as much of that top as of the atom's charge, and a spectrum that is counted from the Fermi level would lie higher.", "The energies are the calculation's own, with no measured line to set their scale. In the supercell, the DFT code's search for a lower state of the electrons was off. Satellites, vibrations and surfaces are left out.", "The remaining notes are on the crystal's structure and ground state.", "In our tests on five chlorides and bromides, the gap in r²SCAN with a U was up to 1.5 eV too narrow. We have tested no fluoride, whose gap may be several eV too narrow.", "r²SCAN+U can choose the wrong magnetic order, or give one to a crystal that really has none."], "values": {"binding_energy_from_the_valence_band_top_eV": 683.13, "counted_from": "the valence band's top"}, "structure": {"cell": {"a": 5.193, "c": 13.442}, "sites": [["Co", "3a", 0, 0, 0], ["Ti", "3b", 0, 0, 0.5], ["F", "18f", 0.0161, 0.4011, 0.2472]], "relaxed_in": "r²SCAN+U (U = 2.3 eV on Co and 1.4 eV on Ti)", "starting_structure": "a calculated one, made by putting other elements into a structure from the Materials Project or the Crystallography Open Database and relaxing it with the learned potential PET-OMat"}, "ground_state": {"method": "r²SCAN+U", "program": "dft", "energy_above_hull_meV_per_atom": 0, "magnetic_order": "antiferromagnetic"}, "notes_on_the_results": {"notes": ["The same calculation in plain r²SCAN gives 684.08 eV.", "The hole leaves the supercell charged. The DFT code adds 0.78 eV for its periodic images, with the electrons' permittivity of 2.8 to 2.9 that it gives in PBEsol+U."]}, "run_times": {"this_property": ["r²SCAN+U single point (16 atoms, 36 k-points, spin-polarised): 18 s on 4 vCPUs (AMD EPYC).", "PBEsol+U DFPT permittivity and Born charges with their ground state (16 atoms, 60 k-points, further k-points of its own for the field's response, spin-polarised): 98 s on 16 vCPUs (AMD EPYC).", "pydefect, image-charge correction: 2 s on 4 vCPUs (AMD EPYC).", "r²SCAN+U ΔSCF core-level binding energy from a ground state and a core-hole run (64 atoms, 9 k-points, spin-polarised): 5.3 min on 16 vCPUs (AMD EPYC).", "r²SCAN single point (16 atoms, 36 k-points, spin-polarised): 34 s on 4 vCPUs (AMD EPYC).", "r²SCAN ΔSCF core-level binding energy from a ground state and a core-hole run (64 atoms, 9 k-points, spin-polarised): 4.0 min on 16 vCPUs (AMD EPYC).", "Together these used 3.0 vCPU-hours."]}}